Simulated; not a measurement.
{"formula": "NdCu4Al8", "space_group": "I4/mmm", "property": "orbital make-up of the electronic states", "method": {"name": "r²SCAN, with Löwdin's projections of the states", "program": "our DFT code", "known_error": "In our tests on 61 crystals, our DFT code and VASP agreed within 0.05 eV on a centre and 1 point on a share nine times in ten, but another choice of orbitals often changes a share by 10 to 60% of itself, and typically moves a centre by 0.1 eV, or by 0.3 for an early metal's d and 0.7 for a metal's p."}, "notes": ["Our DFT code projects the states on free atoms' orbitals, made orthogonal by Löwdin's method, and our own script averages over energy, so counts and shares are approximate.", "A shell's centre is the mean energy of the middle 80% of its filled states, over all its element's atoms, and its marks are the means around their 10% and 90% points. Its count includes its share of the bonds, so a formally empty shell has one too.", "Energies are from the Fermi level, and states are counted down to −12 eV, or −17 for Nd 5d and Al 3p. A shell may have gaps between its marks, so its centre is a mean and needn't be a level. Weight in a distant band can pull a mark far out, and the centre too.", "Densities of states are of both spins, and are converged to about 5%, except beside narrow peaks and in dips. Those at the Fermi level are averaged over about 0.1 eV, so beside a steep edge they take in its tail.", "The rest of the states lies in shells that aren't named, such as most elements' outer s, or in no orbital, as between the atoms. Most metals' empty p shells aren't projected on, so their neighbours' counts and shares take in part of that weight.", "The d shell of Nd is wide enough to take in part of the neighbours' states, so its weight in the filled states and at the Fermi level can be too high.", "The remaining notes are on the crystal's structure and ground state.", "Nd is calculated as trivalent, with its 4f electrons held in the core, so their moment and levels are left out. Its PAW file is pslibrary's, regenerated with an added f projector that was set by agreement with VASP."], "values": {"filled_shells": {"Nd 5d": {"electrons_per_atom": 2.8, "centre_eV": -2.86, "lower_mark_eV": -6.7, "upper_mark_eV": -0.6}, "Cu 3d": {"electrons_per_atom": 9.7, "centre_eV": -4.32, "lower_mark_eV": -5.4, "upper_mark_eV": -3.2}, "Al 3p": {"electrons_per_atom": 2.3, "centre_eV": -4.34, "lower_mark_eV": -8.6, "upper_mark_eV": -1.2}}, "states_at_the_fermi_level_per_eV_per_atom": 0.24, "mean_states_per_eV_per_atom_in_ranges_from_the_fermi_level": {"−1.5 to 0 eV": 0.24, "−0.3 to 0 eV": 0.22, "0 to 0.3 eV": 0.24, "0 to 1.5 eV": 0.39}, "shares_at_the_fermi_level_percent": {"Al 3p": 44, "Nd 5d": 18, "Cu 3d": 8, "the rest": 30}, "states_at_the_fermi_level_per_eV_per_atom_of_its_element": {"Nd 5d": 0.57, "Cu 3d": 0.063, "Al 3p": 0.17}}, "structure": {"cell": {"a": 8.794, "c": 5.126}, "sites": [["Nd", "2a", 0, 0, 0], ["Cu", "8f", 0.25, 0.25, 0.25], ["Al", "8i", 0.3493, 0, 0], ["Al", "8j", 0.2785, 0.5, 0]], "relaxed_in": "r²SCAN", "starting_structure": "a calculated one from the Materials Project"}, "ground_state": {"method": "r²SCAN", "program": "our DFT code", "energy_above_hull_meV_per_atom": 0, "magnetic_order_without_4f_moments": "none"}, "notes_on_the_results": {"notes": ["Within 1.5 eV of the Fermi level the density of states, per eV and atom and averaged over about 0.1 eV, is highest (0.47) at +0.60 eV. Within 1.5 eV of the Fermi level it is lowest (0.21) at −0.20 eV."]}, "run_times": {"this_property": ["Our DFT code, r²SCAN single point with density of states (13 atoms, 8×8×8 k-mesh, 15×15×15 k-mesh for the density of states): 24 s on 16 vCPUs (AMD EPYC)."]}}